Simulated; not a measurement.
{"material": "amorphous Ti₀.₉Ga₀.₁O₁.₉₅ on 4H-SiC", "family": "amorphous insulators on GaN and silicon carbide", "design": {"channel": "4H-SiC", "host": "Ti", "guest": "Ga", "share": 0.1, "nitrogen": 0}, "what": "one periodic stack of amorphous Ti₀.₉Ga₀.₁O₁.₉₅ and 4H-SiC(0001), with two interfaces", "formula": "Ga4Ti31C120H24O80Si120", "method": "Quenched from the melt with the learned potential PET-MAD, and partly relaxed in r²SCAN with the channel's inner planes held. The barriers use this stack's line-up, HSE06 edges for the channel, and dielectric-dependent PBE0 edges for the vibrating glass. The channel is two mirrored halves, whose backs are capped with hydrogen and face each other across a gap.", "check_against_measurements": {"summary": "Barriers for holes were compared with 18 photoemission values from three groups, mostly of simple oxides on GaN. A change of insulator within one group's values was 0.63 eV off, against 1.03 eV for predicting no change, but among the metal oxides alone it was hardly better than predicting no change. Barriers for electrons failed the same check (1.6 eV off, no better than no change), and oxynitrides, the interface's own dipole and the other properties are unchecked.", "properties": {"barrier for holes": {"bar": "missed, with an error in a change of 0.63 eV, where 0.5 was allowed and predicting no change gives 1.03", "least_change_taken_as_resolved": "0.65 eV"}}, "failed": {"barrier for electrons": "an error in a change of 1.63 eV, against a bar of 0.50 and 1.60 for predicting no change"}}, "known_limit": "Against 12 measured cases on GaN and SiC, ten of this method's conduction edges were within about 0.8 eV, as often high as low. MgO's was about 3 eV too low, and that of an oxide of Al and Ti 1.5 eV too high. So a change in the barrier for electrons between insulators was no better than predicting none.", "caveats": ["By our own rule, a cell is partly crystallised if its cations' strongest Bragg peak is over half a perfect crystal's. Glassy ones have 0.15 to 0.4 of it, and some lie between.", "The hybrid's gaps of these glasses can miss those of real films by about 2 eV either way. Silica's is 9.9 eV against a measured 8.9 (Afanas'ev and Stesmans, 2000), and MgO's barriers on GaN are 2.3 eV for holes and 0.1 for electrons, against a measured 1.2 and 2.8 (Supardan and colleagues, 2019)."], "quench_ps": 13.8, "partly_crystallised": false, "strongest_bragg_peak_of_the_cations": 0.438, "barriers_ev": {"electrons": -0.295, "holes": 1.931}, "r2scan_gap_at_one_k_point_ev": 1.638, "largest_force_left_ev_angstrom": 0.082, "structure_from_learned_potential": {"lattice_angstrom": [[9.228, 5.328, 0.0], [-9.228, 5.328, 0.0], [0.0, 0.0, 44.947]], "sites_fractional": [["Si", 0.9987, 0.501, 0.6093], ["Si", 0.17, 0.8361, 0.6105], ["Si", 0.998, 0.9999, 0.61], ["Si", 0.1704, 0.3348, 0.61], ["Si", 0.3332, 0.6721, 0.6107], ["Si", 0.3356, 0.1704, 0.6098], ["Si", 0.502, 0.5036, 0.61], ["Si", 0.6694, 0.8412, 0.6107], ["Si", 0.5011, 0.0061, 0.6091], ["Si", 0.6671, 0.3367, 0.6088], ["Si", 0.8344, 0.6709, 0.6099], ["Si", 0.8333, 0.1702, 0.6102], ["C", 0.1662, 0.668, 0.5959], ["C", 0.3343, 0.0038, 0.5956], ["C", 0.167, 0.1668, 0.5962], ["C", 0.3352, 0.5047, 0.5966], ["C", 0.5014, 0.8377, 0.5963], ["C", 0.5007, 0.337, 0.5952], ["C", 0.6672, 0.6718, 0.5965], ["C", 0.8342, 0.0043, 0.5956], ["C", 0.6679, 0.1705, 0.5951], ["C", 0.833, 0.5036, 0.5954], ["C", 0.0021, 0.835, 0.5962], ["C", 0.0024, 0.3345, 0.5963], ["Si", 0.1665, 0.6668, 0.554], ["Si", 0.3334, 0.0007, 0.5538], ["Si", 0.1665, 0.1664, 0.554], ["Si", 0.3336, 0.501, 0.5542], ["Si", 0.5003, 0.834, 0.5541], ["Si", 0.5, 0.3339, 0.5536], ["Si", 0.6666, 0.6677, 0.5541], ["Si", 0.8333, 0.0008, 0.5539], ["Si", 0.6668, 0.1671, 0.5535], ["Si", 0.8332, 0.5008, 0.5537], ["Si", 0.0004, 0.8334, 0.5541], ["Si", 0.0005, 0.3332, 0.5541], ["C", 0.1667, 0.5, 0.5398], ["C", 0.3333, 0.8333, 0.5398], ["C", 0.1667, 1.0, 0.5398], ["C", 0.3333, 0.3333, 0.5398], ["C", 0.5, 0.6667, 0.5398], ["C", 0.5, 0.1667, 0.5398], ["C", 0.6667, 0.5, 0.5398], ["C", 0.8333, 0.8333, 0.5398], ["C", 0.6667, 1.0, 0.5398], ["C", 0.8333, 0.3333, 0.5398], ["C", 0.0, 0.6667, 0.5398], ["C", 0.0, 0.1667, 0.5398], ["Si", 0.1667, 0.5, 0.4977], ["Si", 0.3333, 0.8333, 0.4977], ["Si", 0.1667, 1.0, 0.4977], ["Si", 0.3333, 0.3333, 0.4977], ["Si", 0.5, 0.6667, 0.4977], ["Si", 0.5, 0.1667, 0.4977], ["Si", 0.6667, 0.5, 0.4977], ["Si", 0.8333, 0.8333, 0.4977], ["Si", 0.6667, 1.0, 0.4977], ["Si", 0.8333, 0.3333, 0.4977], ["Si", 0.0, 0.6667, 0.4977], ["Si", 0.0, 0.1667, 0.4977], ["C", 0.1667, 0.6667, 0.4836], ["C", 0.3333, 0.0, 0.4836], ["C", 0.1667, 0.1667, 0.4836], ["C", 0.3333, 0.5, 0.4836], ["C", 0.5, 0.8333, 0.4836], ["C", 0.5, 0.3333, 0.4836], ["C", 0.6667, 0.6667, 0.4836], ["C", 0.8333, 0.0, 0.4836], ["C", 0.6667, 0.1667, 0.4836], ["C", 0.8333, 0.5, 0.4836], ["C", 0.0, 0.8333, 0.4836], ["C", 0.0, 0.3333, 0.4836], ["Si", 0.1667, 0.6667, 0.4416], ["Si", 0.3333, 0.0, 0.4416], ["Si", 0.1667, 0.1667, 0.4416], ["Si", 0.3333, 0.5, 0.4416], ["Si", 0.5, 0.8333, 0.4416], ["Si", 0.5, 0.3333, 0.4416], ["Si", 0.6667, 0.6667, 0.4416], ["Si", 0.8333, 0.0, 0.4416], ["Si", 0.6667, 0.1667, 0.4416], ["Si", 0.8333, 0.5, 0.4416], ["Si", 0.0, 0.8333, 0.4416], ["Si", 0.0, 0.3333, 0.4416], ["C", 1.0, 0.5, 0.4278], ["C", 0.1667, 0.8333, 0.4278], ["C", 0.0, 0.0, 0.4278], ["C", 0.1667, 0.3333, 0.4278], ["C", 0.3333, 0.6667, 0.4278], ["C", 0.3333, 0.1667, 0.4278], ["C", 0.5, 0.5, 0.4278], ["C", 0.6667, 0.8333, 0.4278], ["C", 0.5, 1.0, 0.4278], ["C", 0.6667, 0.3333, 0.4278], ["C", 0.8333, 0.6667, 0.4278], ["C", 0.8333, 0.1667, 0.4278], ["Si", 1.0, 0.5, 0.3856], ["Si", 0.1667, 0.8333, 0.3856], ["Si", 0.0, 0.0, 0.3856], ["Si", 0.1667, 0.3333, 0.3856], ["Si", 0.3333, 0.6667, 0.3856], ["Si", 0.3333, 0.1667, 0.3856], ["Si", 0.5, 0.5, 0.3856], ["Si", 0.6667, 0.8333, 0.3856], ["Si", 0.5, 1.0, 0.3856], ["Si", 0.6667, 0.3333, 0.3856], ["Si", 0.8333, 0.6667, 0.3856], ["Si", 0.8333, 0.1667, 0.3856], ["C", 0.1667, 0.6667, 0.3716], ["C", 0.3333, 0.0, 0.3716], ["C", 0.1667, 0.1667, 0.3716], ["C", 0.3333, 0.5, 0.3716], ["C", 0.5, 0.8333, 0.3716], ["C", 0.5, 0.3333, 0.3716], ["C", 0.6667, 0.6667, 0.3716], ["C", 0.8333, 0.0, 0.3716], ["C", 0.6667, 0.1667, 0.3716], ["C", 0.8333, 0.5, 0.3716], ["C", 0.0, 0.8333, 0.3716], ["C", 0.0, 0.3333, 0.3716], ["H", 0.1667, 0.6667, 0.3478], ["H", 0.3333, 0.0, 0.3478], ["H", 0.1667, 0.1667, 0.3478], ["H", 0.3333, 0.5, 0.3478], ["H", 0.5, 0.8333, 0.3478], ["H", 0.5, 0.3333, 0.3478], ["H", 0.6667, 0.6667, 0.3478], ["H", 0.8333, 0.0, 0.3478], ["H", 0.6667, 0.1667, 0.3478], ["H", 0.8333, 0.5, 0.3478], ["H", 0.0, 0.8333, 0.3478], ["H", 0.0, 0.3333, 0.3478], ["Si", 0.9933, 0.5026, 0.9971], ["Si", 0.1636, 0.8375, 0.0001], ["Si", 0.9946, 0.0012, 0.0011], ["Si", 0.1669, 0.3304, 0.997], ["Si", 0.3293, 0.664, 0.9986], ["Si", 0.3358, 0.1698, 0.0008], ["Si", 0.5022, 0.5034, 0.0003], ["Si", 0.6628, 0.8347, 0.0013], ["Si", 0.494, 0.9985, 0.0003], ["Si", 0.6635, 0.336, 0.0019], ["Si", 0.8333, 0.6719, 0.0004], ["Si", 0.831, 0.1662, 0.9998], ["C", 0.1627, 0.6676, 0.0123], ["C", 0.3309, 0.0015, 0.0146], ["C", 0.1656, 0.1664, 0.0135], ["C", 0.3312, 0.4982, 0.0128], ["C", 0.4954, 0.8323, 0.0138], ["C", 0.4979, 0.3359, 0.0152], ["C", 0.6664, 0.67, 0.0145], ["C", 0.8295, 0.001, 0.015], ["C", 0.6641, 0.1666, 0.0135], ["C", 0.8317, 0.5033, 0.014], ["C", 0.9985, 0.8361, 0.0147], ["C", 0.0002, 0.3362, 0.0112], ["Si", 0.1656, 0.6664, 0.0551], ["Si", 0.3327, 0.0001, 0.0563], ["Si", 0.1667, 0.167, 0.0557], ["Si", 0.3326, 0.4992, 0.0553], ["Si", 0.4989, 0.8329, 0.0559], ["Si", 0.4994, 0.3339, 0.0566], ["Si", 0.6667, 0.6672, 0.0563], ["Si", 0.8327, 0.0002, 0.0565], ["Si", 0.6663, 0.1663, 0.0558], ["Si", 0.8337, 0.5009, 0.0559], ["Si", 0.9999, 0.8338, 0.0563], ["Si", 0.0006, 0.3345, 0.0547], ["C", 0.1667, 0.5, 0.0699], ["C", 0.3333, 0.8333, 0.0699], ["C", 0.1667, 1.0, 0.0699], ["C", 0.3333, 0.3333, 0.0699], ["C", 0.5, 0.6667, 0.0699], ["C", 0.5, 0.1667, 0.0699], ["C", 0.6667, 0.5, 0.0699], ["C", 0.8333, 0.8333, 0.0699], ["C", 0.6667, 1.0, 0.0699], ["C", 0.8333, 0.3333, 0.0699], ["C", 0.0, 0.6667, 0.0699], ["C", 0.0, 0.1667, 0.0699], ["Si", 0.1667, 0.5, 0.112], ["Si", 0.3333, 0.8333, 0.112], ["Si", 0.1667, 1.0, 0.112], ["Si", 0.3333, 0.3333, 0.112], ["Si", 0.5, 0.6667, 0.112], ["Si", 0.5, 0.1667, 0.112], ["Si", 0.6667, 0.5, 0.112], ["Si", 0.8333, 0.8333, 0.112], ["Si", 0.6667, 1.0, 0.112], ["Si", 0.8333, 0.3333, 0.112], ["Si", 0.0, 0.6667, 0.112], ["Si", 0.0, 0.1667, 0.112], ["C", 0.1667, 0.6667, 0.1261], ["C", 0.3333, 0.0, 0.1261], ["C", 0.1667, 0.1667, 0.1261], ["C", 0.3333, 0.5, 0.1261], ["C", 0.5, 0.8333, 0.1261], ["C", 0.5, 0.3333, 0.1261], ["C", 0.6667, 0.6667, 0.1261], ["C", 0.8333, 0.0, 0.1261], ["C", 0.6667, 0.1667, 0.1261], ["C", 0.8333, 0.5, 0.1261], ["C", 0.0, 0.8333, 0.1261], ["C", 0.0, 0.3333, 0.1261], ["Si", 0.1667, 0.6667, 0.1681], ["Si", 0.3333, 0.0, 0.1681], ["Si", 0.1667, 0.1667, 0.1681], ["Si", 0.3333, 0.5, 0.1681], ["Si", 0.5, 0.8333, 0.1681], ["Si", 0.5, 0.3333, 0.1681], ["Si", 0.6667, 0.6667, 0.1681], ["Si", 0.8333, 0.0, 0.1681], ["Si", 0.6667, 0.1667, 0.1681], ["Si", 0.8333, 0.5, 0.1681], ["Si", 0.0, 0.8333, 0.1681], ["Si", 0.0, 0.3333, 0.1681], ["C", 1.0, 0.5, 0.1819], ["C", 0.1667, 0.8333, 0.1819], ["C", 0.0, 0.0, 0.1819], ["C", 0.1667, 0.3333, 0.1819], ["C", 0.3333, 0.6667, 0.1819], ["C", 0.3333, 0.1667, 0.1819], ["C", 0.5, 0.5, 0.1819], ["C", 0.6667, 0.8333, 0.1819], ["C", 0.5, 1.0, 0.1819], ["C", 0.6667, 0.3333, 0.1819], ["C", 0.8333, 0.6667, 0.1819], ["C", 0.8333, 0.1667, 0.1819], ["Si", 1.0, 0.5, 0.2241], ["Si", 0.1667, 0.8333, 0.2241], ["Si", 0.0, 0.0, 0.2241], ["Si", 0.1667, 0.3333, 0.2241], ["Si", 0.3333, 0.6667, 0.2241], ["Si", 0.3333, 0.1667, 0.2241], ["Si", 0.5, 0.5, 0.2241], ["Si", 0.6667, 0.8333, 0.2241], ["Si", 0.5, 1.0, 0.2241], ["Si", 0.6667, 0.3333, 0.2241], ["Si", 0.8333, 0.6667, 0.2241], ["Si", 0.8333, 0.1667, 0.2241], ["C", 0.1667, 0.6667, 0.2381], ["C", 0.3333, 0.0, 0.2381], ["C", 0.1667, 0.1667, 0.2381], ["C", 0.3333, 0.5, 0.2381], ["C", 0.5, 0.8333, 0.2381], ["C", 0.5, 0.3333, 0.2381], ["C", 0.6667, 0.6667, 0.2381], ["C", 0.8333, 0.0, 0.2381], ["C", 0.6667, 0.1667, 0.2381], ["C", 0.8333, 0.5, 0.2381], ["C", 0.0, 0.8333, 0.2381], ["C", 0.0, 0.3333, 0.2381], ["H", 0.1667, 0.6667, 0.2619], ["H", 0.3333, 0.0, 0.2619], ["H", 0.1667, 0.1667, 0.2619], ["H", 0.3333, 0.5, 0.2619], ["H", 0.5, 0.8333, 0.2619], ["H", 0.5, 0.3333, 0.2619], ["H", 0.6667, 0.6667, 0.2619], ["H", 0.8333, 0.0, 0.2619], ["H", 0.6667, 0.1667, 0.2619], ["H", 0.8333, 0.5, 0.2619], ["H", 0.0, 0.8333, 0.2619], ["H", 0.0, 0.3333, 0.2619], ["O", 0.8245, 0.6758, 0.6464], ["O", 0.4509, 0.4291, 0.81], ["Ti", 0.1851, 0.0259, 0.7156], ["O", 0.6914, 0.53, 0.9191], ["Ti", 0.9985, 0.8643, 0.9381], ["O", 0.666, 0.1758, 0.6898], ["O", 0.9202, 0.6471, 0.8413], ["Ti", 0.5678, 0.6173, 0.8259], ["O", 0.6669, 0.3377, 0.6454], ["O", 0.2417, 0.9951, 0.7527], ["Ti", 0.6308, 0.1464, 0.889], ["O", 0.5259, 0.252, 0.7619], ["O", 0.9736, 0.7201, 0.909], ["O", 0.197, 0.3333, 0.6461], ["Ti", 0.8763, 0.0636, 0.7395], ["O", 0.1317, 0.5467, 0.8488], ["O", 0.1932, 0.4683, 0.7436], ["O", 0.2534, 0.2629, 0.7718], ["O", 0.4765, 0.0238, 0.8652], ["Ga", 0.7281, 0.259, 0.8188], ["Ti", 0.2927, 0.6344, 0.8245], ["O", 0.9715, 0.2145, 0.8675], ["O", 0.7393, 0.9879, 0.8242], ["O", 0.4695, 0.1375, 0.9151], ["Ti", 0.1785, 0.5147, 0.705], ["O", 0.7288, 0.2594, 0.8591], ["Ti", 0.9861, 0.7935, 0.8685], ["O", 0.3235, 0.8237, 0.9154], ["O", 0.5131, 0.3438, 0.6896], ["Ti", 0.5692, 0.4249, 0.7798], ["O", 0.1574, 0.8571, 0.9634], ["O", 0.3331, 0.69, 0.6468], ["O", 0.5823, 0.5432, 0.8614], ["O", 0.3923, 0.3427, 0.9127], ["Ti", 0.6886, 0.5287, 0.6756], ["O", 0.3415, 0.0253, 0.6942], ["Ti", 0.7811, 0.9922, 0.9385], ["O", 0.7242, 0.4159, 0.8012], ["O", 0.6827, 0.8635, 0.6473], ["Ti", 0.3352, 0.968, 0.8385], ["O", 0.3522, 0.1877, 0.6464], ["O", 0.9765, 0.9982, 0.9647], ["O", 0.659, 0.8343, 0.964], ["Ti", 0.879, 0.5095, 0.9254], ["O", 0.3551, 0.1792, 0.9639], ["Ga", 0.2393, 0.2178, 0.9376], ["O", 0.1913, 0.8407, 0.6463], ["O", 0.0008, 0.8283, 0.7922], ["Ti", 0.8625, 0.8572, 0.676], ["O", 0.8223, 0.1436, 0.9636], ["Ti", 0.5582, 0.3296, 0.932], ["O", 0.5014, 0.487, 0.7484], ["Ti", 0.1158, 0.0123, 0.7831], ["O", 0.4758, 0.9359, 0.7621], ["O", 0.981, 0.4692, 0.9007], ["O", 0.8252, 0.8521, 0.9212], ["Ti", 0.8524, 0.3534, 0.6729], ["O", 0.1733, 0.9064, 0.8611], ["O", 0.3001, 0.0653, 0.8067], ["Ga", 0.3465, 0.6669, 0.9238], ["O", 0.9112, 0.9075, 0.8593], ["O", 0.5277, 0.5165, 0.9641], ["Ti", 0.0223, 0.3989, 0.7789], ["O", 0.5025, 0.8787, 0.6916], ["O", 0.81, 0.479, 0.6925], ["O", 0.9802, 0.9826, 0.6458], ["O", 0.563, 0.0877, 0.8067], ["O", 0.3309, 0.4804, 0.6968], ["Ti", 0.6538, 0.6622, 0.9365], ["Ti", 0.3201, 0.8229, 0.6726], ["O", 0.4994, 0.7281, 0.8017], ["O", 0.2462, 0.497, 0.9013], ["O", 0.0262, 0.0304, 0.7476], ["O", 0.3044, 0.8084, 0.8187], ["O", 0.9788, 0.484, 0.645], ["O", 0.3226, 0.6527, 0.9633], ["O", 0.2631, 0.3478, 0.8556], ["Ti", 0.0808, 0.4114, 0.8766], ["O", 0.9693, 0.5067, 0.9609], ["Ga", 0.241, 0.3131, 0.8136], ["O", 0.2019, 0.4606, 0.8011], ["Ti", 0.6654, 0.9996, 0.6747], ["O", 0.9915, 0.5524, 0.781], ["O", 0.0722, 0.1219, 0.8135], ["Ti", 0.3363, 0.9693, 0.9359], ["O", 0.7021, 0.0354, 0.9084], ["O", 0.7069, 0.6321, 0.7972], ["O", 0.734, 0.9497, 0.7641], ["O", 0.244, 0.2201, 0.7085], ["Ti", 0.3403, 0.3485, 0.6711], ["Ti", 0.3113, 0.3779, 0.7396], ["O", 0.5013, 0.0154, 0.6459], ["O", 0.1583, 0.0261, 0.922], ["Ti", 0.4287, 0.0664, 0.774], ["Ti", 0.4031, 0.474, 0.8807], ["O", 0.6552, 0.3419, 0.9662], ["O", 0.0018, 0.3701, 0.6954], ["O", 0.8149, 0.9946, 0.6986], ["O", 0.0198, 0.8918, 0.6978], ["O", 0.5038, 0.4942, 0.6468], ["O", 0.7192, 0.686, 0.6948], ["O", 0.1709, 0.3115, 0.9608], ["O", 0.8432, 0.6937, 0.964], ["O", 0.9065, 0.2874, 0.8079], ["Ti", 0.9142, 0.065, 0.8408], ["Ti", 0.5028, 0.1774, 0.6749], ["O", 0.4681, 0.9852, 0.9643], ["O", 0.9298, 0.2429, 0.7508], ["O", 0.5146, 0.6599, 0.9132], ["O", 0.4175, 0.631, 0.8515], ["Ti", 0.8883, 0.6255, 0.8021], ["Ti", 0.597, 0.9228, 0.7914], ["O", 0.8192, 0.1737, 0.6465], ["O", 0.7182, 0.3233, 0.9145], ["O", 0.2041, 0.6945, 0.7005]]}, "structure_after_r2scan": {"lattice_angstrom": [[9.228, 5.328, 0.0], [-9.228, 5.328, 0.0], [0.0, 0.0, 44.947]], "sites_fractional": [["Si", 0.9995, 0.4988, 0.6092], ["Si", 0.171, 0.8335, 0.6106], ["Si", 0.9987, 0.9978, 0.6098], ["Si", 0.1709, 0.3328, 0.6098], ["Si", 0.3343, 0.6694, 0.6101], ["Si", 0.3357, 0.1677, 0.6095], ["Si", 0.5022, 0.5009, 0.6097], ["Si", 0.6701, 0.8386, 0.6104], ["Si", 0.502, 0.0035, 0.6089], ["Si", 0.6675, 0.334, 0.6086], ["Si", 0.8352, 0.6687, 0.6097], ["Si", 0.8343, 0.1681, 0.6101], ["C", 0.1668, 0.6658, 0.5959], ["C", 0.3348, 0.0015, 0.5957], ["C", 0.1672, 0.1649, 0.5962], ["C", 0.3359, 0.5025, 0.5965], ["C", 0.502, 0.8356, 0.5962], ["C", 0.5011, 0.3347, 0.5953], ["C", 0.6678, 0.6695, 0.5966], ["C", 0.835, 0.0025, 0.5956], ["C", 0.6686, 0.1684, 0.5952], ["C", 0.8337, 0.5016, 0.5956], ["C", 0.003, 0.8332, 0.5963], ["C", 0.0032, 0.333, 0.5963], ["Si", 0.1665, 0.6664, 0.5539], ["Si", 0.3333, 0.0003, 0.5538], ["Si", 0.1664, 0.1659, 0.5539], ["Si", 0.3337, 0.5006, 0.554], ["Si", 0.5005, 0.8337, 0.554], ["Si", 0.5001, 0.3334, 0.5535], ["Si", 0.6666, 0.6672, 0.5541], ["Si", 0.8334, 0.0006, 0.5538], ["Si", 0.6669, 0.1667, 0.5535], ["Si", 0.8333, 0.5005, 0.5537], ["Si", 0.0007, 0.833, 0.5541], ["Si", 0.0007, 0.3328, 0.554], ["C", 0.1667, 0.5, 0.5398], ["C", 0.3333, 0.8333, 0.5398], ["C", 0.1667, 1.0, 0.5398], ["C", 0.3333, 0.3333, 0.5398], ["C", 0.5, 0.6667, 0.5398], ["C", 0.5, 0.1667, 0.5398], ["C", 0.6667, 0.5, 0.5398], ["C", 0.8333, 0.8333, 0.5398], ["C", 0.6667, 1.0, 0.5398], ["C", 0.8333, 0.3333, 0.5398], ["C", 0.0, 0.6667, 0.5398], ["C", 0.0, 0.1667, 0.5398], ["Si", 0.1667, 0.5, 0.4977], ["Si", 0.3333, 0.8333, 0.4977], ["Si", 0.1667, 1.0, 0.4977], ["Si", 0.3333, 0.3333, 0.4977], ["Si", 0.5, 0.6667, 0.4977], ["Si", 0.5, 0.1667, 0.4977], ["Si", 0.6667, 0.5, 0.4977], ["Si", 0.8333, 0.8333, 0.4977], ["Si", 0.6667, 1.0, 0.4977], ["Si", 0.8333, 0.3333, 0.4977], ["Si", 0.0, 0.6667, 0.4977], ["Si", 0.0, 0.1667, 0.4977], ["C", 0.1667, 0.6667, 0.4836], ["C", 0.3333, 0.0, 0.4836], ["C", 0.1667, 0.1667, 0.4836], ["C", 0.3333, 0.5, 0.4836], ["C", 0.5, 0.8333, 0.4836], ["C", 0.5, 0.3333, 0.4836], ["C", 0.6667, 0.6667, 0.4836], ["C", 0.8333, 0.0, 0.4836], ["C", 0.6667, 0.1667, 0.4836], ["C", 0.8333, 0.5, 0.4836], ["C", 0.0, 0.8333, 0.4836], ["C", 0.0, 0.3333, 0.4836], ["Si", 0.1667, 0.6667, 0.4416], ["Si", 0.3333, 0.0, 0.4416], ["Si", 0.1667, 0.1667, 0.4416], ["Si", 0.3333, 0.5, 0.4416], ["Si", 0.5, 0.8333, 0.4416], ["Si", 0.5, 0.3333, 0.4416], ["Si", 0.6667, 0.6667, 0.4416], ["Si", 0.8333, 0.0, 0.4416], ["Si", 0.6667, 0.1667, 0.4416], ["Si", 0.8333, 0.5, 0.4416], ["Si", 0.0, 0.8333, 0.4416], ["Si", 0.0, 0.3333, 0.4416], ["C", 1.0, 0.5, 0.4278], ["C", 0.1667, 0.8333, 0.4278], ["C", 0.0, 0.0, 0.4278], ["C", 0.1667, 0.3333, 0.4278], ["C", 0.3333, 0.6667, 0.4278], ["C", 0.3333, 0.1667, 0.4278], ["C", 0.5, 0.5, 0.4278], ["C", 0.6667, 0.8333, 0.4278], ["C", 0.5, 1.0, 0.4278], ["C", 0.6667, 0.3333, 0.4278], ["C", 0.8333, 0.6667, 0.4278], ["C", 0.8333, 0.1667, 0.4278], ["Si", 1.0, 0.5, 0.3856], ["Si", 0.1667, 0.8333, 0.3856], ["Si", 0.0, 0.0, 0.3856], ["Si", 0.1667, 0.3333, 0.3856], ["Si", 0.3333, 0.6667, 0.3856], ["Si", 0.3333, 0.1667, 0.3856], ["Si", 0.5, 0.5, 0.3856], ["Si", 0.6667, 0.8333, 0.3856], ["Si", 0.5, 1.0, 0.3856], ["Si", 0.6667, 0.3333, 0.3856], ["Si", 0.8333, 0.6667, 0.3856], ["Si", 0.8333, 0.1667, 0.3856], ["C", 0.1667, 0.6667, 0.3716], ["C", 0.3333, 0.0, 0.3716], ["C", 0.1667, 0.1667, 0.3716], ["C", 0.3333, 0.5, 0.3716], ["C", 0.5, 0.8333, 0.3716], ["C", 0.5, 0.3333, 0.3716], ["C", 0.6667, 0.6667, 0.3716], ["C", 0.8333, 0.0, 0.3716], ["C", 0.6667, 0.1667, 0.3716], ["C", 0.8333, 0.5, 0.3716], ["C", 0.0, 0.8333, 0.3716], ["C", 0.0, 0.3333, 0.3716], ["H", 0.1667, 0.6667, 0.3478], ["H", 0.3333, 0.0, 0.3478], ["H", 0.1667, 0.1667, 0.3478], ["H", 0.3333, 0.5, 0.3478], ["H", 0.5, 0.8333, 0.3478], ["H", 0.5, 0.3333, 0.3478], ["H", 0.6667, 0.6667, 0.3478], ["H", 0.8333, 0.0, 0.3478], ["H", 0.6667, 0.1667, 0.3478], ["H", 0.8333, 0.5, 0.3478], ["H", 0.0, 0.8333, 0.3478], ["H", 0.0, 0.3333, 0.3478], ["Si", 0.9937, 0.4993, 0.9976], ["Si", 0.164, 0.8344, 0.0002], ["Si", 0.9948, 0.9986, 0.0011], ["Si", 0.1672, 0.3274, 0.997], ["Si", 0.3287, 0.6601, 0.9982], ["Si", 0.3369, 0.1672, 0.0009], ["Si", 0.5022, 0.5011, 0.0005], ["Si", 0.6626, 0.8314, 0.0014], ["Si", 0.4937, 0.9947, 0.0003], ["Si", 0.6643, 0.3335, 0.0018], ["Si", 0.8336, 0.6687, 0.0006], ["Si", 0.8306, 0.1632, 0.9998], ["C", 0.1633, 0.6651, 0.0122], ["C", 0.3312, 0.9989, 0.0145], ["C", 0.166, 0.1638, 0.0133], ["C", 0.3312, 0.4957, 0.0129], ["C", 0.4951, 0.829, 0.0137], ["C", 0.4989, 0.3338, 0.015], ["C", 0.6669, 0.6676, 0.0146], ["C", 0.8297, 0.9984, 0.0149], ["C", 0.6638, 0.164, 0.0133], ["C", 0.8319, 0.5006, 0.0141], ["C", 0.9989, 0.8339, 0.0145], ["C", 0.0002, 0.3332, 0.0112], ["Si", 0.1658, 0.666, 0.0551], ["Si", 0.3327, 0.9997, 0.0562], ["Si", 0.1667, 0.1663, 0.0557], ["Si", 0.3325, 0.4987, 0.0553], ["Si", 0.4987, 0.8321, 0.0558], ["Si", 0.4995, 0.3335, 0.0565], ["Si", 0.6668, 0.6668, 0.0563], ["Si", 0.8326, 0.9996, 0.0564], ["Si", 0.6661, 0.1657, 0.0558], ["Si", 0.8335, 0.5004, 0.056], ["Si", 0.9999, 0.8334, 0.0562], ["Si", 0.0006, 0.3338, 0.0548], ["C", 0.1667, 0.5, 0.0699], ["C", 0.3333, 0.8333, 0.0699], ["C", 0.1667, 1.0, 0.0699], ["C", 0.3333, 0.3333, 0.0699], ["C", 0.5, 0.6667, 0.0699], ["C", 0.5, 0.1667, 0.0699], ["C", 0.6667, 0.5, 0.0699], ["C", 0.8333, 0.8333, 0.0699], ["C", 0.6667, 1.0, 0.0699], ["C", 0.8333, 0.3333, 0.0699], ["C", 0.0, 0.6667, 0.0699], ["C", 0.0, 0.1667, 0.0699], ["Si", 0.1667, 0.5, 0.112], ["Si", 0.3333, 0.8333, 0.112], ["Si", 0.1667, 1.0, 0.112], ["Si", 0.3333, 0.3333, 0.112], ["Si", 0.5, 0.6667, 0.112], ["Si", 0.5, 0.1667, 0.112], ["Si", 0.6667, 0.5, 0.112], ["Si", 0.8333, 0.8333, 0.112], ["Si", 0.6667, 1.0, 0.112], ["Si", 0.8333, 0.3333, 0.112], ["Si", 0.0, 0.6667, 0.112], ["Si", 0.0, 0.1667, 0.112], ["C", 0.1667, 0.6667, 0.1261], ["C", 0.3333, 0.0, 0.1261], ["C", 0.1667, 0.1667, 0.1261], ["C", 0.3333, 0.5, 0.1261], ["C", 0.5, 0.8333, 0.1261], ["C", 0.5, 0.3333, 0.1261], ["C", 0.6667, 0.6667, 0.1261], ["C", 0.8333, 0.0, 0.1261], ["C", 0.6667, 0.1667, 0.1261], ["C", 0.8333, 0.5, 0.1261], ["C", 0.0, 0.8333, 0.1261], ["C", 0.0, 0.3333, 0.1261], ["Si", 0.1667, 0.6667, 0.1681], ["Si", 0.3333, 0.0, 0.1681], ["Si", 0.1667, 0.1667, 0.1681], ["Si", 0.3333, 0.5, 0.1681], ["Si", 0.5, 0.8333, 0.1681], ["Si", 0.5, 0.3333, 0.1681], ["Si", 0.6667, 0.6667, 0.1681], ["Si", 0.8333, 0.0, 0.1681], ["Si", 0.6667, 0.1667, 0.1681], ["Si", 0.8333, 0.5, 0.1681], ["Si", 0.0, 0.8333, 0.1681], ["Si", 0.0, 0.3333, 0.1681], ["C", 1.0, 0.5, 0.1819], ["C", 0.1667, 0.8333, 0.1819], ["C", 0.0, 0.0, 0.1819], ["C", 0.1667, 0.3333, 0.1819], ["C", 0.3333, 0.6667, 0.1819], ["C", 0.3333, 0.1667, 0.1819], ["C", 0.5, 0.5, 0.1819], ["C", 0.6667, 0.8333, 0.1819], ["C", 0.5, 1.0, 0.1819], ["C", 0.6667, 0.3333, 0.1819], ["C", 0.8333, 0.6667, 0.1819], ["C", 0.8333, 0.1667, 0.1819], ["Si", 1.0, 0.5, 0.2241], ["Si", 0.1667, 0.8333, 0.2241], ["Si", 0.0, 0.0, 0.2241], ["Si", 0.1667, 0.3333, 0.2241], ["Si", 0.3333, 0.6667, 0.2241], ["Si", 0.3333, 0.1667, 0.2241], ["Si", 0.5, 0.5, 0.2241], ["Si", 0.6667, 0.8333, 0.2241], ["Si", 0.5, 1.0, 0.2241], ["Si", 0.6667, 0.3333, 0.2241], ["Si", 0.8333, 0.6667, 0.2241], ["Si", 0.8333, 0.1667, 0.2241], ["C", 0.1667, 0.6667, 0.2381], ["C", 0.3333, 0.0, 0.2381], ["C", 0.1667, 0.1667, 0.2381], ["C", 0.3333, 0.5, 0.2381], ["C", 0.5, 0.8333, 0.2381], ["C", 0.5, 0.3333, 0.2381], ["C", 0.6667, 0.6667, 0.2381], ["C", 0.8333, 0.0, 0.2381], ["C", 0.6667, 0.1667, 0.2381], ["C", 0.8333, 0.5, 0.2381], ["C", 0.0, 0.8333, 0.2381], ["C", 0.0, 0.3333, 0.2381], ["H", 0.1667, 0.6667, 0.2619], ["H", 0.3333, 0.0, 0.2619], ["H", 0.1667, 0.1667, 0.2619], ["H", 0.3333, 0.5, 0.2619], ["H", 0.5, 0.8333, 0.2619], ["H", 0.5, 0.3333, 0.2619], ["H", 0.6667, 0.6667, 0.2619], ["H", 0.8333, 0.0, 0.2619], ["H", 0.6667, 0.1667, 0.2619], ["H", 0.8333, 0.5, 0.2619], ["H", 0.0, 0.8333, 0.2619], ["H", 0.0, 0.3333, 0.2619], ["O", 0.8263, 0.6721, 0.6465], ["O", 0.4635, 0.402, 0.8087], ["Ti", 0.1915, 0.0103, 0.7148], ["O", 0.6896, 0.5183, 0.9197], ["Ti", 0.997, 0.8558, 0.9381], ["O", 0.6702, 0.1709, 0.6898], ["O", 0.9195, 0.6229, 0.8424], ["Ti", 0.5749, 0.5898, 0.8251], ["O", 0.6673, 0.3322, 0.6454], ["O", 0.2484, 0.9754, 0.7521], ["Ti", 0.6371, 0.1373, 0.8895], ["O", 0.535, 0.2271, 0.7617], ["O", 0.9732, 0.7101, 0.9095], ["O", 0.1986, 0.3306, 0.646], ["Ti", 0.8783, 0.0383, 0.7395], ["O", 0.1321, 0.5266, 0.8484], ["O", 0.1986, 0.4488, 0.7457], ["O", 0.256, 0.2357, 0.7712], ["O", 0.4839, 0.0154, 0.8652], ["Ga", 0.7386, 0.2336, 0.8191], ["Ti", 0.2924, 0.6053, 0.8241], ["O", 0.988, 0.2016, 0.8681], ["O", 0.7466, 0.9641, 0.825], ["O", 0.4685, 0.1227, 0.9152], ["Ti", 0.1833, 0.5047, 0.7074], ["O", 0.7475, 0.2433, 0.8594], ["Ti", 0.9903, 0.7746, 0.8687], ["O", 0.3207, 0.8066, 0.9151], ["O", 0.5154, 0.3371, 0.6896], ["Ti", 0.5822, 0.4031, 0.7784], ["O", 0.1582, 0.8514, 0.9633], ["O", 0.3364, 0.6844, 0.6465], ["O", 0.5881, 0.5232, 0.8613], ["O", 0.393, 0.33, 0.914], ["Ti", 0.6889, 0.5206, 0.6757], ["O", 0.3465, 0.0163, 0.6936], ["Ti", 0.7865, 0.9866, 0.9393], ["O", 0.7373, 0.3905, 0.8007], ["O", 0.6837, 0.858, 0.6471], ["Ti", 0.3414, 0.9458, 0.8387], ["O", 0.3511, 0.1821, 0.6464], ["O", 0.9756, 0.9932, 0.9644], ["O", 0.6602, 0.828, 0.964], ["Ti", 0.872, 0.4997, 0.927], ["O", 0.3583, 0.1757, 0.9639], ["Ga", 0.2356, 0.2065, 0.9382], ["O", 0.1929, 0.8341, 0.6465], ["O", 0.0101, 0.7985, 0.792], ["Ti", 0.8666, 0.8473, 0.6749], ["O", 0.8212, 0.1382, 0.9636], ["Ti", 0.553, 0.3134, 0.9324], ["O", 0.5054, 0.4616, 0.7482], ["Ti", 0.1193, 0.9838, 0.7824], ["O", 0.4765, 0.9055, 0.7632], ["O", 0.9783, 0.4632, 0.9017], ["O", 0.8245, 0.8428, 0.9213], ["Ti", 0.8589, 0.3497, 0.6728], ["O", 0.1782, 0.8791, 0.861], ["O", 0.3077, 0.0409, 0.8063], ["Ga", 0.3404, 0.6456, 0.9232], ["O", 0.9217, 0.893, 0.8595], ["O", 0.5271, 0.5134, 0.9644], ["Ti", 0.0313, 0.3684, 0.78], ["O", 0.5071, 0.8733, 0.6913], ["O", 0.8125, 0.4729, 0.6924], ["O", 0.9816, 0.9795, 0.6457], ["O", 0.5733, 0.0656, 0.8063], ["O", 0.3299, 0.465, 0.6981], ["Ti", 0.6515, 0.6535, 0.9365], ["Ti", 0.3224, 0.8135, 0.672], ["O", 0.5078, 0.7019, 0.8022], ["O", 0.2421, 0.4745, 0.8994], ["O", 0.0255, 0.0021, 0.7484], ["O", 0.3216, 0.7893, 0.8196], ["O", 0.9809, 0.4807, 0.6451], ["O", 0.3189, 0.6427, 0.9628], ["O", 0.2882, 0.306, 0.8547], ["Ti", 0.0681, 0.3969, 0.8778], ["O", 0.9699, 0.5015, 0.9613], ["Ga", 0.2528, 0.2798, 0.8132], ["O", 0.2082, 0.4265, 0.8027], ["Ti", 0.6707, 0.9931, 0.6747], ["O", 0.0079, 0.5247, 0.784], ["O", 0.0773, 0.0923, 0.8133], ["Ti", 0.335, 0.9533, 0.9357], ["O", 0.7076, 0.0285, 0.9087], ["O", 0.716, 0.6055, 0.797], ["O", 0.7372, 0.9253, 0.7646], ["O", 0.2451, 0.2033, 0.7087], ["Ti", 0.3414, 0.3403, 0.6699], ["Ti", 0.3143, 0.3568, 0.7396], ["O", 0.5035, 0.0112, 0.6459], ["O", 0.1574, 0.0172, 0.922], ["Ti", 0.4346, 0.0414, 0.774], ["Ti", 0.4026, 0.446, 0.8793], ["O", 0.6608, 0.339, 0.9658], ["O", 0.0069, 0.366, 0.6962], ["O", 0.8179, 0.9834, 0.6986], ["O", 0.0242, 0.8808, 0.6968], ["O", 0.5026, 0.4881, 0.6468], ["O", 0.7198, 0.678, 0.6948], ["O", 0.171, 0.3053, 0.9608], ["O", 0.844, 0.687, 0.9639], ["O", 0.9152, 0.252, 0.8091], ["Ti", 0.9239, 0.0509, 0.8407], ["Ti", 0.5094, 0.172, 0.6742], ["O", 0.4671, 0.9765, 0.9642], ["O", 0.9353, 0.2181, 0.7508], ["O", 0.5129, 0.6484, 0.9128], ["O", 0.4109, 0.592, 0.8505], ["Ti", 0.8972, 0.5979, 0.8031], ["Ti", 0.6015, 0.8972, 0.7921], ["O", 0.8227, 0.1711, 0.6466], ["O", 0.715, 0.3125, 0.9137], ["O", 0.2134, 0.6854, 0.7009]]}, "definitions": "The barrier for holes is the channel's valence edge less the insulator's, and that for electrons is the insulator's conduction edge less the channel's. By our own rule, the glass's valence edge passes over one filled level for every 20 anions, which in oxides usually puts it 0.2 to 0.7 eV under the highest, and with nitrogen can put it further. Its conduction edge passes over up to as many empty levels that are spread over fewer than ten atoms.", "run_times": ["r²SCAN and HSE06 on the channel's crystal (8 atoms): 8 s on 16 vCPUs (Intel Xeon).", "melt, quench and vibrations of the glass with PET-MAD, 6 runs (106 atoms): 951 to 2,328 s each on 4 vCPUs (AMD EPYC, Intel Xeon).", "r²SCAN relaxation of the glass in the DFT code, 6 runs (106 atoms): 289 to 1,192 s each on 16 vCPUs (AMD EPYC, Intel Xeon).", "levels of the glass in the DFT code, once with HSE06 and twice with dielectric-dependent PBE0, 6 runs (106 atoms): 273 to 682 s each on 16 vCPUs (AMD EPYC, Intel Xeon).", "melt and quench of the insulator on the channel with PET-MAD, 10 runs (283 atoms): 1,093 to 3,606 s each on 16 vCPUs (AMD EPYC).", "r²SCAN relaxation of the stack in the DFT code, 10 runs (379 atoms): 223 to 860 s each on 16 vCPUs (Intel Xeon)."]}